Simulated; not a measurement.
{"formula": "BaMg30NiO32", "space_group": "P4/mmm", "property": "electric field gradients and quadrupole couplings", "method": {"name": "r²SCAN+U (U = 2.4 eV on Ni)", "program": "our DFT code", "known_error": "In our tests on 74 crystals, none a known magnet or with a U, 83 quadrupole couplings lay typically 10% from the measured ones, but small ones can be far off, and in four salts with nearly degenerate d orbitals Fe's Mössbauer splittings were mostly 1.6 to 3 times too large."}, "notes": ["The gradients are for atoms at rest. Vzz is the tensor's principal value of largest size. A coupling is the size of eQVzz/h, for the isotope's tabulated quadrupole moment Q (Stone, IAEA, INDC(NDS)-0833, 2021). A site's number counts its element's sites in the structure's order.", "The gradient at Ni is less sure than the known error says. In our repeats of gradients over 0.3 × 10²¹ V/m² that passed our other checks, our DFT code's and VASP's sizes differed by over a quarter at 17 of 48 sites of Ni and 12 of 44 of Ir, against 4% of all others.", "The gradients are those of the magnetic state, whose order, uneven filling of the orbitals or slight distortion can give a site a gradient or an asymmetry that the structure's symmetry forbids. Where it makes a site's atoms differ, the largest is given. An NQR line leaves out the hyperfine field of that order, which would split it.", "The remaining notes are on the crystal's structure and ground state.", "In our tests on oxides of divalent Mn or Ni, the gap in r²SCAN with a U was mostly too narrow, by up to 1.8 eV.", "r²SCAN+U can choose the wrong magnetic order, or give one to a crystal that really has none."], "caution": "Some of these results are doubtful; see the notes after them.", "structure": {"cell": {"a": 8.545, "c": 8.532}, "sites": [["Ba", "1a", 0, 0, 0], ["Mg", "1c", 0.5, 0.5, 0], ["Mg", "1d", 0.5, 0.5, 0.5], ["Mg", "2e", 0, 0.5, 0.5], ["Mg", "2f", 0, 0.5, 0], ["Mg", "4j", 0.2571, 0.2571, 0], ["Mg", "4k", 0.2499, 0.2499, 0.5], ["Mg", "8s", 0.2571, 0, 0.2573], ["Mg", "8t", 0.2507, 0.5, 0.251], ["Ni", "1b", 0, 0, 0.5], ["O", "2g", 0, 0, 0.2776], ["O", "2h", 0.5, 0.5, 0.2516], ["O", "4i", 0, 0.5, 0.2555], ["O", "4l", 0.2785, 0, 0], ["O", "4m", 0.2571, 0, 0.5], ["O", "4n", 0.2556, 0.5, 0], ["O", "4o", 0.2515, 0.5, 0.5], ["O", "8r", 0.2494, 0.2494, 0.2498]], "relaxed_in": "r²SCAN+U (U = 2.4 eV on Ni)", "starting_structure": "a calculated one from the Materials Project"}, "values": {"sites": {"Ba": {"Vzz_1e21_V_per_m2": 2.98, "asymmetry": 0.0, "isotope": "137Ba", "quadrupole_coupling_size_MHz": 17.0, "highest_NQR_line_MHz": 8.5}, "Mg1": {"Vzz_1e21_V_per_m2": 0.74, "asymmetry": 0.0, "Vzz_axis": "along c (towards a neighbouring O)", "isotope": "25Mg", "quadrupole_coupling_size_MHz": 3.57, "highest_NQR_line_MHz": 1.07}, "Mg2": {"Vzz_1e21_V_per_m2": -0.032, "asymmetry": 0.0, "Vzz_axis": "along c (towards a neighbouring O)", "isotope": "25Mg", "quadrupole_coupling_size_MHz": 0.154, "highest_NQR_line_MHz": 0.046}, "Mg3": {"Vzz_1e21_V_per_m2": 0.77, "asymmetry": 0.05, "Vzz_axis": "at right angles to c (towards a neighbouring O)", "isotope": "25Mg", "quadrupole_coupling_size_MHz": 3.72, "highest_NQR_line_MHz": 1.11}, "Mg4": {"Vzz_1e21_V_per_m2": -4.76, "asymmetry": 0.01, "Vzz_axis": "at right angles to c (towards a neighbouring O)", "isotope": "25Mg", "quadrupole_coupling_size_MHz": 22.9, "highest_NQR_line_MHz": 6.87}, "Mg5": {"Vzz_1e21_V_per_m2": 0.4, "asymmetry": 0.99, "isotope": "25Mg", "quadrupole_coupling_size_MHz": 1.95, "highest_NQR_line_MHz": 0.515}, "Mg6": {"Vzz_1e21_V_per_m2": -0.099, "asymmetry": 0.42, "Vzz_axis": "at right angles to c", "isotope": "25Mg", "quadrupole_coupling_size_MHz": 0.475, "highest_NQR_line_MHz": 0.138}, "Mg7": {"Vzz_1e21_V_per_m2": 0.39, "asymmetry": 0.87, "Vzz_axis": "at 48° to its shortest bond (to O)", "isotope": "25Mg", "quadrupole_coupling_size_MHz": 1.89, "highest_NQR_line_MHz": 0.51}, "Mg8": {"Vzz_1e21_V_per_m2": 0.145, "asymmetry": 0.86, "Vzz_axis": "at right angles to c (towards a neighbouring O)", "isotope": "25Mg", "quadrupole_coupling_size_MHz": 0.699, "highest_NQR_line_MHz": 0.189}, "Ni": {"Vzz_1e21_V_per_m2": -15.1, "asymmetry": 0.0, "isotope": "61Ni", "quadrupole_coupling_size_MHz": 59.1, "highest_NQR_line_MHz": 29.6}, "O1": {"Vzz_1e21_V_per_m2": -1.54, "asymmetry": 0.0, "isotope": "17O", "quadrupole_coupling_size_MHz": 0.951, "highest_NQR_line_MHz": 0.285}, "O2": {"Vzz_1e21_V_per_m2": -0.38, "asymmetry": 0.0, "isotope": "17O", "quadrupole_coupling_size_MHz": 0.233, "highest_NQR_line_MHz": 0.07}, "O3": {"Vzz_1e21_V_per_m2": 0.97, "asymmetry": 0.26, "isotope": "17O", "quadrupole_coupling_size_MHz": 0.601, "highest_NQR_line_MHz": 0.178}, "O4": {"Vzz_1e21_V_per_m2": -5.56, "asymmetry": 0.01, "isotope": "17O", "quadrupole_coupling_size_MHz": 3.44, "highest_NQR_line_MHz": 1.03}, "O5": {"Vzz_1e21_V_per_m2": 1.25, "asymmetry": 0.87, "isotope": "17O", "quadrupole_coupling_size_MHz": 0.776, "highest_NQR_line_MHz": 0.21}, "O6": {"Vzz_1e21_V_per_m2": 0.96, "asymmetry": 0.27, "isotope": "17O", "quadrupole_coupling_size_MHz": 0.594, "highest_NQR_line_MHz": 0.176}, "O7": {"Vzz_1e21_V_per_m2": -0.33, "asymmetry": 0.15, "isotope": "17O", "quadrupole_coupling_size_MHz": 0.203, "highest_NQR_line_MHz": 0.061}, "O8": {"Vzz_1e21_V_per_m2": 0.24, "asymmetry": 0.12, "isotope": "17O", "quadrupole_coupling_size_MHz": 0.147, "highest_NQR_line_MHz": 0.044}}}, "ground_state": {"method": "r²SCAN+U", "program": "our DFT code", "energy_above_hull_meV_per_atom": 83, "magnetic_order": "antiferromagnetic"}, "notes_on_the_results": {"notes": ["Where the asymmetry is near 1, Vzz's sign and axis say little.", "The remaining notes are on the crystal's structure and ground state.", "The spins lie 8.5 Å or more apart and hardly couple, so they would be paramagnetic at all but the lowest temperatures."]}, "run_times": {"this_property": ["Our DFT code, r²SCAN+U single point with electric field gradients (128 atoms, 3×3×3 k-mesh, spin-polarised): 2.9 min on 16 vCPUs (Intel Xeon)."]}}